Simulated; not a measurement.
{"formula": "Ba2TiO4", "space_group": "P2_1/c", "property": "Seebeck coefficient against doping and temperature", "of": {"carriers": "holes"}, "method": {"name": "Boltzmann equation at a constant relaxation time, on r²SCAN's bands with spin–orbit coupling", "program": "The DFT code and BoltzTraP2 26.3.1", "known_error": "In our only tests with gaps over 1 eV in r²SCAN, on three oxides and TiCoSb, whose gaps reach 2.2 eV, it fell short of all 14 measured coefficients, typically by a third. Our checks add no k-points between the lines that a note describes, so a value can occasionally be off by several times what they show, above all where many bands cross near an edge, as in a supercell."}, "notes": ["Each mass is that of one parabolic band with as many holes and the same conductivity or Seebeck coefficient.", "The values without an axis are for grains of all orientations side by side. In so low a symmetry the axes are the conductivity's principal ones, which are found anew at each doping and temperature.", "While one sign of carrier conducts, the coefficient depends on how the relaxation time changes with energy, and not on its length. The second set of values has scattering in proportion to the density of states, which in doped crystals missed measurements by more, nearly always falling short, and sometimes had the wrong sign.", "Doping only moves the Fermi level in the static crystal's bands, which is crude at 10²¹ per cm³. Phonon drag and polarons are left out, and whether the crystal can be so doped or so heated isn't calculated.", "The remaining notes are on the crystal's structure and ground state.", "In a wide-gap oxide of Ti, V, Nb, Ta, Mo or W, the gap in r²SCAN is typically 0 to 15% below the measured edge of absorption, by our tests."], "caution": "Some of these results are doubtful; see the notes after them.", "structure": {"cell": {"a": 6.148, "b": 7.682, "c": 11.873, "beta": 117.45}, "sites": [["Ba", "4e", 0.0251, -0.0011, 0.3007], ["Ba", "4e", 0.3069, 0.1594, 0.0743], ["Ti", "4e", 0.3434, 0.72, 0.0828], ["O", "4e", 0.1424, 0.6755, 0.6375], ["O", "4e", 0.2591, 0.6813, 0.4281], ["O", "4e", 0.2791, 0.0091, 0.5655], ["O", "4e", 0.3336, 0.2397, 0.8116]], "relaxed_in": "r²SCAN", "starting_structure": "a measured one from the Crystallography Open Database"}, "values": {"net_doping_per_cm3": [1e+18, 1e+19, 1e+20, 1e+21], "seebeck_coefficient_microvolt_per_K": {"300 K": [643, 445, 251, 89], "600 K": [732, 533, 336, 148], "900 K": [782, 583, 385, 192]}, "seebeck_coefficient_with_scattering_by_density_of_states_microvolt_per_K": {"300 K": [580, 382, 189, 23], "600 K": [671, 473, 276, 88], "900 K": [727, 528, 330, 137]}, "seebeck_coefficient_by_axis_microvolt_per_K": {"best conducting": {"300 K": [656, 458, 267, 111], "600 K": [743, 545, 348, 155], "900 K": [780, 581, 383, 185]}, "second": {"300 K": [629, 431, 235, 55], "600 K": [708, 510, 312, 123], "900 K": [766, 568, 370, 180]}, "third": {"300 K": [636, 438, 245, 80], "600 K": [754, 556, 360, 187], "900 K": [834, 635, 438, 252]}}, "conductivity_over_relaxation_time_1e18_per_ohm_m_s": {"300 K": [0.0082, 0.082, 0.78, 5.5], "600 K": [0.0047, 0.047, 0.46, 3.7], "900 K": [0.003, 0.03, 0.3, 2.6]}, "conductivity_over_relaxation_time_by_axis_1e18_per_ohm_m_s": {"best conducting": {"300 K": [0.012, 0.12, 1.1, 9.3], "600 K": [0.0078, 0.077, 0.76, 6.5], "900 K": [0.0051, 0.051, 0.5, 4.4]}, "second": {"300 K": [0.01, 0.1, 0.99, 5.8], "600 K": [0.0051, 0.051, 0.49, 3.5], "900 K": [0.0029, 0.029, 0.29, 2.3]}, "third": {"300 K": [0.0023, 0.023, 0.22, 1.4], "600 K": [0.0014, 0.014, 0.13, 1.1], "900 K": [0.001, 0.01, 0.1, 0.94]}}, "fermi_level_below_the_valence_band_top_eV": {"300 K": [-0.13, -0.07, -0.01, 0.08], "600 K": [-0.34, -0.22, -0.09, 0.04], "900 K": [-0.57, -0.39, -0.21, -0.02]}, "conductivity_mass_in_electron_masses": {"300 K": [3.4, 3.5, 3.6, 5.1], "600 K": [6.0, 6.0, 6.1, 7.7], "900 K": [9.4, 9.4, 9.5, 11]}, "seebeck_mass_in_electron_masses": {"300 K": [3.2, 3.2, 3.2, 3.1], "600 K": [3.2, 3.2, 3.2, 3.0], "900 K": [3.1, 3.1, 3.1, 3.0]}, "highest_power_factor_over_relaxation_time_1e10_W_per_m_K2_s": {"300 K": 6.0, "600 K": 8.6, "900 K": 9.4}, "doping_at_that_power_factor_per_cm3": {"300 K": 3e+20, "600 K": 6e+20, "900 K": 1e+21}, "seebeck_coefficient_at_that_power_factor_microvolt_per_K": {"300 K": 166, "600 K": 187, "900 K": 192}, "gap_of_these_bands_eV": 4.8}, "ground_state": {"method": "r²SCAN", "program": "dft", "energy_above_hull_meV_per_atom": 0, "magnetic_order": "none"}, "notes_on_the_results": {"notes": ["The bands have a gap of 4.80 eV, against a gap of 4.80 eV without spin–orbit coupling.", "Within 0.3 eV of their top, the valence bands have maxima at the zone-boundary point k = (0.5, 0, 0) (one valley), at the zone-boundary point k = (0.5, 0, −0.5) (one valley, 0.13 eV lower), at a point near k = (0.38, 0, −0.11) (2 valleys, 0.19 eV lower) and at the zone-boundary point k = (0.5, 0, −0.5) (one valley, 0.27 eV lower). Here k is in the reciprocal axes of the conventional cell. Valleys with a barrier of under 15 meV between them count as one. Where two bands cross, the interpolation can make the crossing look like a valley.", "The sums count the calculated bands' states within 1.2 eV of the band edges, with BoltzTraP2's limit on the Fermi function's argument (fd._FD_XMAX) set to 60. For the second set, our script finds the mean squared velocity at each energy in bins of 0.005 meV, on up to eight randomly shifted k-meshes.", "BoltzTraP2 interpolated the bands from 659 k-points that symmetry leaves distinct, and misses further points near the edges by about 1 meV. The crystal's lattice planes lie up to 10.5 Å apart, so each k-point near a band edge was put on a line of 16 across the zone, at right angles to those planes. As a check, the sums were repeated with lines of half as many, and with a Fourier series that is smoother from one line to the next, each time with other random shifts. That changes the given tables of Seebeck coefficients and conductivities by 3% or less, with a coefficient's size taken as at least 86 μV/K and at most 500.", "The highest power factor is sought among the dopings of 10¹⁷ to 10²¹ per cm³ that give the coefficient the carriers' own sign, and leave the Fermi level within 0.5 eV of the gap. At 900 K it is still rising at one of those limits."]}, "run_times": {"this_property": ["r²SCAN+SOC single point with band energies, 7 runs (28 atoms, 24 k-points): from 24 s (bands at 5 k-points) to 9.1 min (bands at 137 k-points) on 16 vCPUs, summing to 23 min.", "BoltzTraP2, band interpolation and Boltzmann transport, 3 runs (28 atoms, 37 bands): from 28 s (335 irreducible k-points) to 35 s (659 irreducible k-points) on 4 vCPUs (AMD EPYC), summing to 97 s.", "BoltzTraP2, band interpolation and search for valleys (28 atoms, 37 bands, 118 irreducible k-points): 2 s on 4 vCPUs (AMD EPYC).", "Together these used 6.2 vCPU-hours."]}}